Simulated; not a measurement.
{"property": "capture of carriers at a defect's level", "host": "crystalline InGaZnO₄, with Ga and Zn ordered in rows", "formula": "InGaZnO4", "space_group": "P2/m", "defect": "Mn on a site of Ga", "symbol": "Mn_Ga", "level": "(+2/+1)", "series": ["Capture at the levels of Mn_Ga in crystalline InGaZnO₄, with Ga and Zn ordered in rows", "Capture at the (+2/+1) level of Mn_Ga in crystalline InGaZnO₄, with Ga and Zn ordered in rows, alone and with a neighbouring defect", "Capture at the (+2/+1) level of defects on a site of Ga in crystalline InGaZnO₄, with Ga and Zn ordered in rows", "Capture at the (+2/+1) level of Mn on a cation's site, in several hosts"], "method": "Every value is calculated by DFT, and not measured, in our plane-wave PAW DFT code. Each is under its method's name: the screened hybrid HSE06; DD-r²SCAN, which is r²SCAN with a share of 1/ε∞ = 0.247 of unscreened exact exchange; the middle-range hybrid HISS; or plain r²SCAN, whose gap is too narrow. The cell has 168 sites, on r²SCAN's lattice, with one mean-value k-point and smooth cutoffs centred on 510 eV (HSE06 and HISS) and 540 eV (DD-r²SCAN and r²SCAN). Each charge's start came from a search of many sites, shapes and spins in r²SCAN and HSE06. HSE06 relaxed those starts. To find two states that a downhill path joins, one charge's structure is then given the other charge and relaxed. Each method relaxed both states at those spins, and followed each along the line through the minima, with closed shells kept unpolarised. Lower electronic states were searched for at both minima's structures, and not at the other points. The points take a looser SCF tolerance than the default, which moved a test's energy by under 0.2 meV. Where the carrier leaves its orbital on the defect, the difference of the two curves is extended as a straight line. Levels have Kumagai and Oba's correction (Phys. Rev. B 89, 195205), and count from that method's own band edges. The ions beyond the cell are added, as a second vibration that a point charge displaces, to the relaxation energies, Huang–Rhys factors, light, barriers and cross-sections. Cross-sections follow Alkauskas, Yan and Van de Walle (Phys. Rev. B 90, 075202), on each method's anharmonic curves. All take HSE06's electron–phonon coupling with the bands within 26 meV of the edge, uncorrected for the cell's charge, and a point charge's Sommerfeld factor at HSE06's harmonic mean mass. That analysis is by our own code. There is no spin–orbit coupling, dispersion term, vibrational entropy or narrowing of the gap by vibrations.", "lab_check": {"result": "This kind missed most of the marks that were set before it was compared with measurements. Only its levels passed. The figures are HSE06's, mostly for Si, Ge and GaN, and no gate oxide or silicon nitride was checked.", "levels": "Passed in HSE06 and DD-r²SCAN, and missed in the other two. 55 of 57 were found, and missed by 0.13 eV on average (10% of the gap), and by up to 0.67. DD-r²SCAN's missed by 0.13, HISS's by 0.18 and r²SCAN's by 0.28. Differences within a host missed by 0.14 eV, which is 90% of their mean size, though those over 0.2 eV had the right sign in 93% of pairs. The only three in oxides (Ga₂O₃ and ZnO) were all about 0.4 eV too shallow (34 to 71% of their depth). HSE06's gaps of GaN and AlN are 8% too narrow, and the other hybrids' 5 to 16% too wide. Oxides' gaps may be further off.", "relaxation_energies": "Missed. 20 were too large by 0.17 eV on average (53% of the measured mean), as an offset and not a factor, and the other hybrids' were larger still. In GaN about 0.07 eV of that comes from how the measured ones are defined. Changes within a host were good to 28%, and those over 0.1 eV had the right sign in 96% of pairs. Ten phonon energies were 37% too low, largely as they leave out the ions beyond the cell.", "light": "Missed. All 16 energies were too low, by 0.45 eV on average (17%; DD-r²SCAN's missed by 12% and HISS's by 11%) and by up to 1.3 in ZnO, though changes over 0.2 eV within a host all had the right sign. Ten widths in GaN were within 11% on average, but their order was unreliable.", "cross_sections": "Missed badly. 30 of 44 got a value. The 16 that release under three times their relaxation energy were off by a median factor of 10, and by up to 10⁵. The other 14 were off by a median factor of about 6,000, and by up to 10¹⁰ or more, nearly all too low, as were all 7 at attractive centres.", "barriers": "Missed. The cross-sections' own had a value for only 11, which missed by 0.02 eV on average, or as much as their size. Of the 16 classical barriers on the curves, 8 were under 0.1 eV, and the rest were 0.12 to 2.3 eV. So a high barrier or a small cross-section here doesn't show that the real capture is slow."}, "known_error": "A random sample, of 69 levels of 25 defects, was repeated in HSE06 in a cell about twice as large, at one k-point. In gaps over 2 eV the levels moved by 0.3% of the gap on average, the relaxation energies by 1.5% of their mean and the barriers by 5% of theirs. In narrower gaps those were 1.3%, 7% and 27%, the last mostly in a few cases. Cross-sections typically moved under twofold, but at worst by over 10⁵ (in Ge). By the later, fuller set of those repeats, about one in nine distances between the minima, and one in seven Huang–Rhys factors, moved by 10% or more. Searching 26 crossings in all coordinates changed their barriers by about 20% of their mean, and lowered 5 by over 0.1 eV. In a small cell, VASP's HSE06 repeated 172 sums of the two relaxation energies to 0.3% of their mean in the wider gaps, and to 0.5% in the narrower. In one more it ended in another electronic state, and was 55% higher. A barrier that rests on an extended curve is rough. Searching 47 defects again, with three times the random moves, found a state that was over 0.1 eV lower at 5 of their 154 stable charges (3%), all in oxides.", "definitions": "Q is the mass-weighted distance along the straight line from the higher charge's minimum (x = 0) to the lower's (x = 1). A charge's relaxation energy is its energy at the other's structure above its own minimum. Its phonon energy is from the cell's curvature along Q about that minimum, and its Huang–Rhys factor counts the phonons in its relaxation. A barrier on the curves is the least classical energy at which the two states meet, with the carrier at its band's edge. Tunnelling or a crossing off the line can make a real activation energy far lower, and a repulsive centre's field adds to it. Marcus's is (released − λ)²/4λ, for the mean relaxation energy λ, where the two are within twofold. A capture is inverted if it releases more than the final charge's relaxation energy. Light's energies are vertical ones, between the level and that band's edge. They're given where they lie in the gap and both charges keep the carrier on the defect, and don't show that it glows. A width is at half height, for a Gaussian. It takes one vibration along the line for all those in the cell, and so is narrower than they would give wherever soft and stiff ones both take part. A cross-section is for direct capture by many phonons alone, into one final structure, and is the coefficient over √(3kT/m), with the density-of-states mass. It leaves out capture through excited or hydrogen-like states, other vibrations, Auger capture and light, so a real one can be far larger. The carrier is taken to be in its band, though many oxides trap holes by themselves. A host's atom between the sites, with an empty site beside it, has sometimes just swung aside by about 1 Å, with its bonds whole. A small v is a vacancy.", "notes_with_values_in_HSE06_unless_they_name_another_method": ["Some of these results are doubtful; see the notes after them."], "band_gap_eV": {"HSE06": 3.02, "DD-r²SCAN": 4.08, "HISS": 4.04, "r²SCAN": 1.79}, "level_above_valence_band_eV": {"HSE06": 0.25, "DD-r²SCAN": 0.46, "HISS": 0.34, "r²SCAN": -0.11}, "distance_between_the_minima_u½Å": {"HSE06": 2.49, "DD-r²SCAN": 2.45, "HISS": 2.46, "r²SCAN": 2.35}, "longest_move_of_an_atom_Å": {"HSE06": 0.16, "DD-r²SCAN": 0.17, "HISS": 0.17, "r²SCAN": 0.15}, "part_of_each_relaxation_energy_from_ions_beyond_the_cell_eV": 0.26, "states": [{"charge": 2, "net_spin_μB": 2, "structure_in_HSE06": "One Mn lies on a 5-fold site of Ga, with 5 O at 1.67 to 2.09 Å.", "relaxation_is_a_rough_one_from_an_extended_curve_in": "HSE06, DD-r²SCAN, HISS and r²SCAN", "relaxation_energy_eV": {"HSE06": 1.05, "DD-r²SCAN": 1.03, "HISS": 1.18, "r²SCAN": 0.83}, "phonon_energy_meV": {"HSE06": 35, "DD-r²SCAN": 36, "HISS": 39, "r²SCAN": 31}, "Huang_Rhys_factor": {"HSE06": 26.0, "DD-r²SCAN": 25.0, "HISS": 27.0, "r²SCAN": 22.0}}, {"charge": 1, "net_spin_μB": 3, "structure_in_HSE06": "One Mn lies on a 5-fold site of Ga, with 5 O at 1.77 to 2.02 Å.", "relaxation_energy_eV": {"HSE06": 1.3, "DD-r²SCAN": 1.34, "HISS": 1.47, "r²SCAN": 1.03}, "phonon_energy_meV": {"HSE06": 37, "DD-r²SCAN": 38, "HISS": 40, "r²SCAN": 33}, "Huang_Rhys_factor": {"HSE06": 32.0, "DD-r²SCAN": 32.0, "HISS": 34.0, "r²SCAN": 27.0}}], "electron_capture": {"reaction": "Mn_Ga(+2) + e⁻ → Mn_Ga(+1)", "centre": "attractive", "energy_released_eV": {"HSE06": 2.77, "DD-r²SCAN": 3.63, "HISS": 3.7, "r²SCAN": 1.9}, "barrier_rests_on_an_extended_curve_in": "DD-r²SCAN and HISS", "Marcus's_barrier_eV": {"HSE06": 0.55, "DD-r²SCAN": 1.26, "HISS": 1.07, "r²SCAN": 0.25}, "emitted_light_eV": {"HSE06": 1.47, "DD-r²SCAN": 2.28, "HISS": 2.23, "r²SCAN": 0.87}, "its_width_at_0_K_eV": {"HSE06": 0.58, "DD-r²SCAN": 0.6, "HISS": 0.64, "r²SCAN": 0.51}, "doubts_on_the_cross_section": "The coupling along the line is very weak, as it is where symmetry forbids it, so other vibrations, or a band just past the edge, may carry the capture. An attractive centre often captures much faster through its hydrogen-like states.", "direct_multiphonon_cross_section_at_300_K_cm²": {"HSE06": 5.1e-22, "DD-r²SCAN": "under 1e-24", "HISS": "under 1e-24", "r²SCAN": 6.5e-20}, "in_HSE06": {"coupling_eV_per_u½Å": 0.0008, "coupling_taken_at": "Mn_Ga(+2)", "Sommerfeld_factor_at_300_K": 14.0, "coefficient_at_300_K_cm³_per_s": 1.2e-14, "cross_section_cm²": {"150 K": 8.1e-23, "450 K": 2.7e-21}, "its_activation_energy_near_300_K_eV": 0.1}}, "hole_capture": {"reaction": "Mn_Ga(+1) + h⁺ → Mn_Ga(+2)", "centre": "repulsive", "energy_released_eV": {"HSE06": 0.25, "DD-r²SCAN": 0.46, "HISS": 0.34, "r²SCAN": -0.11}, "Marcus's_barrier_eV": {"HSE06": 0.18, "DD-r²SCAN": 0.11, "HISS": 0.18, "r²SCAN": 0.29}, "absorbed_light_that_frees_the_carrier_eV": {"HSE06": 1.55, "DD-r²SCAN": 1.8, "HISS": 1.81, "r²SCAN": 0.92}, "direct_multiphonon_cross_section_at_300_K_cm²": {"HSE06": 2.6e-21, "DD-r²SCAN": 6.9e-20, "HISS": 3.2e-21, "r²SCAN": 2.1e-23}, "its_range_among_the_hybrids_in_decades": 1.4, "in_HSE06": {"coupling_eV_per_u½Å": 0.014, "coupling_taken_at": "Mn_Ga(+2)", "Sommerfeld_factor_at_300_K": 0.00055, "coefficient_at_300_K_cm³_per_s": 2.1e-14, "cross_section_cm²": {"150 K": 9.5e-24, "450 K": 3.7e-20}, "its_activation_energy_near_300_K_eV": 0.19}}, "agreement_between_methods": {"the_level_lies": {"in the gap's lower half": "HSE06, DD-r²SCAN and HISS", "outside the gap": "r²SCAN"}, "the_lower_barrier_on_the_curves_is": {"the hole's": "HSE06, DD-r²SCAN and HISS", "the electron's": "r²SCAN"}, "the_electron's_capture_is": {"inverted": "HSE06, DD-r²SCAN, HISS and r²SCAN"}, "the_hole's_capture_is": {"not inverted": "HSE06, DD-r²SCAN, HISS and r²SCAN"}, "range_of_λ_among_the_hybrids_as_percent_of_its_mean": 12}, "atoms_in_HSE06": {"orbital_that_takes_the_carrier": "By Löwdin's projections at x = 0.5 and one k-point, which can make like atoms differ, it has 42% on Mn1 (mostly d), 14% on O1 (mostly p), 14% on O3 (mostly p) and 13% on O2 (mostly p), and 1% on the half of the atoms that is furthest from the defect.", "bonds_and_near_distances_that_change_most_Å_from_+2_to_+1": ["Ga2–O2 2.041 → 1.897", "O3–Ga1 2.038 → 1.897", "O3–Mn1 1.725 → 1.843", "O2–Mn1 1.722 → 1.839", "O1–Mn1 1.666 → 1.772", "Zn1–O1 2.128 → 2.039"], "columns": "atom | place at x = 0, in Å from the defect's middle | move to x = 1, in Å | moments at x = 0 and 1, in μB | Bader charges likewise", "nearest_atoms": ["Mn1 | 0.00 0.00 0.00 | -0.05 -0.03 -0.07 | 1.93 2.81 | 2.08 2.01", "O1 | 1.44 0.84 -0.10 | 0.04 0.03 -0.10 | 0.01 0.02 | -1.02 -1.15", "O2 | -1.46 0.89 -0.17 | -0.08 0.14 -0.04 | 0.02 0.05 | -1.10 -1.25", "O3 | 0.04 -1.72 -0.16 | 0.07 -0.14 -0.04 | 0.02 0.05 | -1.11 -1.25", "O4 | -0.04 -0.02 1.81 | -0.02 -0.01 -0.02 | 0.03 0.01 | -1.18 -1.23", "O5 | 0.06 0.03 -2.08 | -0.05 -0.03 0.01 | -0.02 -0.02 | -1.27 -1.28", "Ga1 | 1.71 -2.88 -0.03 | -0.01 -0.01 0.01 | 0.00 0.01 | 1.99 1.99", "Ga2 | -1.64 2.92 -0.04 | -0.01 -0.01 0.01 | 0.00 0.01 | 1.99 2.00", "Zn1 | 1.66 2.95 0.05 | -0.03 -0.07 -0.01 | 0.00 0.00 | 1.37 1.37"]}, "curves_in_HSE06": {"columns": "x | Q in u½Å | the cell's energy in eV above its own minimum, of Mn_Ga(+2) | of Mn_Ga(+1). Brackets mark a point that the curve leaves out, as one charge's electrons are changing their state there or before it, and a dash one that wasn't obtained.", "points": ["-1.52 | -3.77 | 2.620 | –", "-1.14 | -2.84 | 1.418 | (4.411)", "-0.77 | -1.92 | 0.618 | 3.337", "-0.40 | -0.99 | 0.157 | 2.063", "0.00 | 0.00 | 0.000 | 1.037", "0.25 | 0.62 | 0.056 | 0.577", "0.50 | 1.24 | 0.214 | 0.254", "0.75 | 1.86 | 0.453 | 0.063", "1.00 | 2.49 | (0.639) | 0.000", "1.37 | 3.41 | (0.760) | 0.137", "1.78 | 4.42 | (1.194) | 0.598", "2.20 | 5.46 | (1.965) | 1.398", "2.63 | 6.55 | (3.105) | 2.471"]}, "host_crystal": {"primitive_cell_Å": ["6.6346 0.0248 0.0275", "-1.6479 2.8543 0.0000", "1.6985 0.9806 8.6074"], "supercell_matrix": [[-2, -3, 1], [0, 3, -1], [-1, -3, -1]], "nearest_image_Å": 13.2, "means_over_directions_in_r²SCAN": {"optical_permittivity": 4.05, "static_permittivity": 11.9, "mean_longitudinal_optical_phonon_meV": 70}, "masses_of_one_band_and_valley_in_HSE06": {"electron": {"density_of_states": 0.25, "harmonic_mean": 0.25}, "hole": {"density_of_states": 2.1, "harmonic_mean": 1.7}}}, "notes_on_the_results": {"notes_with_values_in_HSE06_unless_they_name_another_method": ["In r²SCAN the level lies outside the gap, so one of the two charges would give up its carrier to a band."]}, "run_times": ["HSE06 relaxation and search for lower electronic states in our DFT code, 3 runs (168 atoms): 26 to 35 s each on one H200.", "HSE06 in our DFT code: both charges' relaxations, the points of both curves, and the searches for lower electronic states (168 atoms): 306 s on one H200.", "HSE06 relaxation of the perfect supercell, and band edges in the primitive cell, in our DFT code (168 atoms): 20 s on one H200.", "HSE06 electron–phonon couplings with the band edges in our DFT code (168 atoms): 101 s on one H200.", "DD-r²SCAN in our DFT code: both charges' relaxations, the points of both curves, and the searches for lower electronic states (168 atoms): 377 s on one H200.", "DD-r²SCAN relaxation of the perfect supercell, and band edges in the primitive cell, in our DFT code (168 atoms): 27 s on one H200.", "HISS in our DFT code: both charges' relaxations, the points of both curves, and the searches for lower electronic states (168 atoms): 389 s on one H200.", "HISS relaxation of the perfect supercell, and band edges in the primitive cell, in our DFT code (168 atoms): 41 s on one H200.", "r²SCAN in our DFT code: both charges' relaxations, the points of both curves, and the searches for lower electronic states (168 atoms): 970 s on 32 vCPUs (AMD EPYC).", "r²SCAN relaxation of the perfect supercell, and band edges in the primitive cell, in our DFT code (168 atoms): 18 s on 32 vCPUs (AMD EPYC)."]}